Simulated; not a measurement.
{"formula": "VCl3·6H2O", "space_group": "P2_1/c", "property": "band gap and magnetic moments under pressure", "method": {"name": "r²SCAN+U+rVV10 (U = 1 eV on V), from cells of slightly less and more volume with the shape and atoms relaxed, at 0 K", "program": "dft", "known_error": "In our tests of r²SCAN on nine mostly stiff crystals without moments, the gap's dE/d ln V was on average 1.0 eV from the measured one and its dE/dP 7 meV per GPa, though a soft crystal's error per GPa can be many times that, and those tests say nothing of a magnet's slopes."}, "notes": ["Its molecules, chains or layers are only weakly bound to one another, so the modulus, and any slope per GPa, is rough.", "The remaining notes are on the crystal's structure and ground state.", "In our tests on oxides, the gap in r²SCAN with a U missed measured ones by 0.5 eV on average, and was about as often too wide as too narrow.", "r²SCAN+U+rVV10 can choose the wrong magnetic order, or give one to a crystal that really has none."], "caution": "Some of these results are doubtful; see the notes after them.", "structure": {"cell": {"a": 6.44, "b": 6.236, "c": 11.555, "beta": 97.56}, "sites": [["V", "2a", 0, 0, 0], ["O", "4e", 0.0869, 0.2266, 0.4299], ["O", "4e", 0.1782, 0.6626, 0.4012], ["O", "4e", 0.2055, 0.4995, 0.1972], ["H", "4e", 0.0112, 0.6291, 0.1185], ["H", "4e", 0.1989, 0.6018, 0.3233], ["H", "4e", 0.208, 0.1579, 0.6944], ["H", "4e", 0.2242, 0.1579, 0.4505], ["H", "4e", 0.3052, 0.7388, 0.4343], ["H", "4e", 0.3307, 0.5416, 0.1638], ["Cl", "2d", 0.5, 0, 0.5], ["Cl", "4e", 0.2835, 0.014, 0.1555]], "relaxed_in": "r²SCAN+U+rVV10 (U = 1 eV on V)", "starting_structure": "a calculated one from the Materials Project"}, "values": {"gap_slope_with_pressure_meV_per_GPa": 6.8, "gap_slope_with_log_volume_eV": -0.15, "least_direct_gap_slope_with_log_volume_eV": -0.12, "log_moment_slope_with_log_volume": -0.01, "hydrostatic_bulk_modulus_GPa": 21.2}, "ground_state": {"method": "r²SCAN+U+rVV10", "program": "dft", "energy_above_hull_meV_per_atom": 0, "band_gap_eV": 1.84, "magnetic_order": "ferromagnetic", "kind_of_order_is_decided_in_this_method": false}, "notes_on_the_results": {"notes": ["With 2% less and more volume (steps of 0.02 in ln V), and the shape and atoms relaxed, in the same magnetic order, the pressure changes by +0.45 and −0.40 GPa, which is a bulk modulus of 21.2 GPa. Each 1% of volume changes a by 0.21%, b by 0.34% and c by 0.44%, and the angles too.", "The r²SCAN+U+rVV10 gap changes by +2 meV when squeezed and by −3 meV when stretched, so dE/d ln V is −0.15 eV and dE/dP is 6.8 meV per GPa.", "The least direct gap changes by +2 meV when squeezed and by −3 meV when stretched, so its dE/d ln V is −0.12 eV and its dE/dP is 5.7 meV per GPa.", "The integral of the spin density's size, which is 0.10 μB per atom, changes by +0.01% when squeezed and by −0.01% when stretched, so d ln m/d ln V is −0.01. The net moment doesn't change.", "A slope of under 1 eV in the volume is within the method's error, so even its sign is unsure.", "The remaining notes are on the crystal's structure and ground state.", "The magnetic order is undecided, since the lowest states are too close to rank with confidence.", "The gap depends on the order: in r²SCAN+U+rVV10 and on the same k-points, another state, with opposed spins and no net moment, has a gap that is 0.07 eV wider."]}, "run_times": {"this_property": ["r²SCAN+U+rVV10 relaxation in a fixed cell, 7 runs (44 atoms, 90 k-points, spin-polarised): from 40 s (3 steps) to 2.0 min (6 steps) on 16 vCPUs, summing to 8.3 min.", "r²SCAN+U+rVV10 single point with band energies, 3 runs (44 atoms, 90 k-points, spin-polarised): from 22 s (bands at 33 k-points) to 39 s (bands at 46 k-points) on 16 vCPUs, summing to 98 s.", "Together these used 2.6 vCPU-hours."]}}